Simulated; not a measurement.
{"formula": "V4MoFe", "space_group": "P4/mmm", "property": "magnetic ordering temperature, exchange couplings and magnons", "method": {"name": "r²SCAN linear response, with a classical Monte Carlo", "program": "The DFT code and UppASD 6.0.2"}, "notes": ["The spins are turned slightly, with all the electrons free to relax, and the energy is mapped on E = −Σ J e·e over pairs of unit vectors, so a positive J favours parallel spins.", "The Curie–Weiss temperature is much rougher than an ordering temperature, and can have the wrong sign where couplings compete.", "A coupling's neighbours are the number of such pairs that an atom of its first site has, on average.", "An element's sites are numbered as they come in the structure.", "The remaining notes are on the crystal's structure and ground state.", "r²SCAN can give a metal moments that are too large, or that the real one lacks, and can choose the wrong order."], "caution": "Some of these results are doubtful; see the notes after them.", "values": {"neel_temperature_K": 917, "mean_field_temperature_K": 1390, "curie_weiss_temperature_K": -2020, "model_keeps_the_order": true, "magnon_bandwidth_meV": 668, "fastest_magnon_speed_km_per_s": 140, "mean_spins_with_what_they_induce_μB": {"V1": 1.05, "V2": 0.33, "Fe": 1.85}, "chief_couplings": [{"pair": "V1–Fe", "distance_Å": 2.55, "neighbours": 4, "spins": "opposed", "J_meV": -59.1}, {"pair": "V1–Fe", "distance_Å": 4.94, "neighbours": 8, "spins": "opposed", "J_meV": -9.1}, {"pair": "V1–V2", "distance_Å": 2.6, "neighbours": 4, "spins": "opposed", "J_meV": -16.1}, {"pair": "V1–V2", "distance_Å": 5.04, "neighbours": 4, "spins": "parallel", "J_meV": 2.1}, {"pair": "V1–V1", "distance_Å": 2.86, "neighbours": 1, "spins": "parallel", "J_meV": -3.5}, {"pair": "V1–V1", "distance_Å": 2.99, "neighbours": 4, "spins": "parallel", "J_meV": -27.4}, {"pair": "V1–V1", "distance_Å": 4.14, "neighbours": 4, "spins": "parallel", "J_meV": -4.6}, {"pair": "V2–Fe", "distance_Å": 2.94, "neighbours": 1, "spins": "parallel", "J_meV": -2.5}, {"pair": "V2–V2", "distance_Å": 2.99, "neighbours": 4, "spins": "parallel", "J_meV": -1.1}, {"pair": "Fe–Fe", "distance_Å": 2.99, "neighbours": 4, "spins": "parallel", "J_meV": 9.7}, {"pair": "Fe–Fe", "distance_Å": 4.23, "neighbours": 4, "spins": "parallel", "J_meV": -15.5}]}, "structure": {"cell": {"a": 2.993, "c": 8.944}, "sites": [["V", "2g", 0, 0, 0.3401], ["V", "2h", 0.5, 0.5, 0.1717], ["Mo", "1a", 0, 0, 0], ["Fe", "1d", 0.5, 0.5, 0.5]], "relaxed_in": "r²SCAN", "starting_structure": "a calculated one from the Alexandria database"}, "ground_state": {"method": "r²SCAN", "program": "dft", "energy_above_hull_meV_per_atom": 0, "magnetic_order": "antiferromagnetic"}, "notes_on_the_results": {"notes": ["In this calculation it is a metal.", "All of one atom's couplings add up to: V1 +236, V2 +47.3, Fe +551 meV. In such a sum each counts as positive where it favours this order. The model fades them out between 12 and 24 Å, and each sum is of the faded ones, though the chief couplings are given whole. In the model, parallel spins lie 307 meV per spin above this order, with the structure held.", "In the model this order is stable against every small turn, so no spiral, canting or other order lies lower.", "Near its ordering temperature its more weakly coupled spins have lost most of their order, which loosens the ties among the rest. So that temperature is from a second Monte Carlo, on a larger sample that is shaped for the stiffness left there. It is only an estimate, and may be the temperature at which the order spreads across one of that sample's layers. Pairs with the small moments of V1 and V2 carry 93% of the couplings. Such moments change their size as they turn, which the model leaves out, so the temperatures are rough. Couplings that oppose this order cancel 38% of those that favour it. The Monte Carlo's figure is sensitive to errors in that share.", "The magnons are from linear spin-wave theory without anisotropy. The higher magnons would be broadened by the electrons' spin flips.", "The response is on a k-mesh of 867 points, with a smearing of 0.1 eV.", "A metal's distant couplings converge slowly. In our test on 142 metals of up to 16 atoms, by the force theorem, a k-mesh 1.5 times as fine, with the couplings faded out by 36 Å, changed the mean-field temperature by a median 1%. It changed those stiffnesses and magnon speeds that we would give as values by a median 3%, and one in ten by over 14%, and it reversed the order's stability against small turns in 9 of the metals."]}, "run_times": {"this_property": ["r²SCAN single point (12 atoms, 98 k-points, spin-polarised, light settings): 9 s on 4 vCPUs (AMD EPYC).", "r²SCAN single point with exchange couplings (12 atoms, 867 k-points, spin-polarised): 24 min on 16 vCPUs (Intel Xeon).", "UppASD, classical Heisenberg Monte Carlo temperature scan with the model's ground state and spin waves (10 spins and 17,976 couplings per cell, supercells of some thousands of spins): 29 min on 4 vCPUs (Intel Xeon).", "UppASD, classical Heisenberg Monte Carlo temperature scan on a larger sample (a supercell of some tens of thousands of spins): 41 min on 16 vCPUs (AMD EPYC).", "Together these used 19 vCPU-hours."]}}